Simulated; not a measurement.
{"formula": "SnF4", "space_group": "I4/mmm", "property": "relaxed structure and ground state", "method": {"name": "r²SCAN", "program": "ABINIT 10.8.3", "in_general": "The crystal is relaxed with density functional theory in ABINIT, a plane-wave PAW code, using r²SCAN, a meta-GGA functional, with spin. DFT starts from a learned potential's guess (PET-MAD or PET-OMat) where that lies near the starting structure, and from the starting structure too where the guess goes far. A few collinear magnetic orders are tried wherever a moment survives, and the relaxation keeps the starting symmetry unless such an order lowers it. All this is at 0 K, for perfectly ordered crystals, without zero-point energy, spin–orbit coupling, a Hubbard U or long-range dispersion forces. ABINIT's PAW files are the JTH set, which was made with PBE.", "caveats": ["With this program's PAW files, the formation energies of some oxides, nitrides and fluorides lay 0.04 to 0.07 eV per atom from another program's in tests."]}, "values": {"volume_Å3_per_atom": 13.02, "density_g_per_cm3": 4.97, "formation_energy_eV_per_atom": -2.627, "band_gap_eV": 4.2, "least_direct_gap_eV": 4.43, "magnetic_order": "none"}, "structure": {"cell": {"a": 4.073, "c": 7.849}, "sites": [["Sn", "2a", 0, 0, 0], ["F", "4c", 0, 0.5, 0], ["F", "4e", 0, 0, 0.2403]], "relaxed_in": "r²SCAN", "starting_structure": "a measured one from the Crystallography Open Database", "before_relaxation": {"space_group": "I4/mmm", "cell": {"a": 4.05, "c": 7.93}, "sites": [["Sn", "2a", 0, 0, 0], ["F", "4c", 0, 0.5, 0], ["F", "4e", 0, 0, 0.237]]}}, "measured": ["Measured at an unlisted temperature: a = 4.050 Å and c = 7.930 Å (Naturwissenschaften 49, 254, 1962; COD 1528582). The relaxed volume is 0.1% larger. In the measured cell, the relaxed fractional coordinates put every atom within 0.03 Å of its measured place."], "notes_on_the_results": {"notes": ["Relaxed SnF₄: space group I4/mmm, 5 atoms in the primitive cell, 13.02 Å³ per atom, 4.97 g/cm³", "Neighbours: Sn has 6 F (2 at 1.89 and 4 at 2.04 Å) [SnF₆ octahedron]. F1 has 2 Sn at 2.04 Å (180° apart). F2 has 1 Sn at 1.89 Å.", "The strongest bonds, judged by their lengths, form layers, and the shortest contact between those is F–F at 2.88 Å.", "Formation energy: −2.627 eV per atom, from grey Sn (space group Fd-3m) and F₂ molecules.", "Magnetism: no moments survive from a start with parallel spins.", "Band gap (r²SCAN): 4.20 eV, indirect, from the zone-boundary point k = (0.5, 0.5, 0) to Γ. The least direct gap is 4.43 eV, at Γ. Here k is in the reciprocal axes of the conventional cell."]}, "run_times": {"this_calculation": ["ABINIT, r²SCAN single point (5 atoms, 75 k-points, spin-polarised, light settings): 40 s on 16 vCPUs (Intel Xeon).", "The learned potential PET-OMat, finite-difference Hessian to precondition DFT's relaxation, 2 runs (5 atoms): 7 to 8 s each on 4 vCPUs (AMD EPYC).", "ABINIT, r²SCAN relaxation, 2 runs (5 atoms): 1.7 min (75 k-points, 4 steps) and 2.2 min (288 k-points, 3 steps) on 16 vCPUs (Intel Xeon).", "ABINIT, r²SCAN single point with band energies (5 atoms, 128 k-points, bands at 97 k-points): 46 s on 16 vCPUs (Intel Xeon).", "Together these used 87 vCPU-minutes."]}}